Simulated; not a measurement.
{"formula": "YMg11Au", "space_group": "C2/m", "property": "plasma frequency and Fermi velocity", "method": {"name": "r²SCAN", "program": "The DFT code and BoltzTraP2 26.3.1", "known_error": "In our tests on 28 metals, its plasma frequencies missed the measured ones by 13% in the median and were mostly too high, most of all in the magnets Fe and FeSn, at 1.7 and 2.6 times the measured."}, "notes": ["BoltzTraP2 interpolated the bands from 4599 irreducible k-points. The sums over the Fermi surface are at 300 K, without spin–orbit coupling. The plasma frequency is Drude's, unscreened. All electrons are taken to have one mean free path λ, which isn't calculated. Correlations that make electrons heavier are left out."], "values": {"plasma_frequency_eV": 4.33, "rms_fermi_velocity_1e5_m_per_s": 6.54, "resistivity_times_mean_free_path_1e-16_ohm_m2": 18.5, "lowest_plasma_frequency_eV": 3.99, "highest_plasma_frequency_eV": 4.92, "resistivity_times_mean_free_path_along_best_axis_1e-16_ohm_m2": 15.0, "resistivity_times_mean_free_path_along_worst_axis_1e-16_ohm_m2": 21.0}, "structure": {"cell": {"a": 5.712, "b": 14.323, "c": 7.604, "beta": 110.92}, "sites": [["Y", "2a", 0, 0, 0], ["Mg", "2c", 0, 0, 0.5], ["Mg", "4e", 0.25, 0.25, 0], ["Mg", "8j", 0.0988, 0.3972, 0.2162], ["Mg", "8j", 0.1848, 0.1703, 0.3573], ["Au", "2d", 0, 0.5, 0.5]], "relaxed_in": "r²SCAN", "starting_structure": "a calculated one from the Alexandria database"}, "ground_state": {"method": "r²SCAN", "program": "dft", "energy_above_hull_meV_per_atom": 26, "magnetic_order": "none"}, "notes_on_the_results": {"notes": ["The plasma frequency is 4.92 eV along a, 4.01 along b and 3.99 normal to the ab plane, with a root mean square of 4.33. On their own k-mesh, these sums have 0.37 states per eV and atom at the Fermi level.", "The resistivity times λ is 15.0 × 10⁻¹⁶ Ω m² at 3° from a and 21.0 across that direction, with a harmonic mean of 18.5."]}, "run_times": {"this_property": ["r²SCAN single point with band energies, 11 runs (13 atoms, 192 k-points): from 14 s (bands at 97 k-points) to 69 s (bands at 1,646 k-points) on 16 vCPUs (AMD EPYC), summing to 6.5 min.", "BoltzTraP2, band interpolation and Boltzmann transport, 4 runs (13 atoms, 7 bands): from 6 s (97 irreducible k-points) to 18 s (1,646 irreducible k-points) on 4 vCPUs (AMD EPYC), summing to 39 s.", "BoltzTraP2, band interpolation and Boltzmann transport (13 atoms, 7 bands, 4,599 irreducible k-points): 72 s on 32 vCPUs (AMD EPYC).", "Together these used 2.4 vCPU-hours."]}}